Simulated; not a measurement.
{"formula": "SrRh2GeSi", "space_group": "I4mm", "property": "band gap", "method": {"name": "HSE06, without phonons or spin–orbit coupling", "program": "dft", "known_error": "In our tests HSE06 closed several narrow gaps, of up to 0.3 eV, and an optical one of 0.75 eV. A zero can also be false where the real crystal has a lower symmetry."}, "structure": {"cell": {"a": 4.15, "c": 10.754}, "sites": [["Sr", "2a", 0, 0, 0], ["Rh", "4b", 0, 0.5, 0.2456], ["Ge", "2a", 0, 0, 0.3693], ["Si", "2a", 0, 0, 0.6399]], "relaxed_in": "r²SCAN", "starting_structure": "a calculated one from the Open Quantum Materials Database"}, "values": {"band_gap_eV": 0.0}, "ground_state": {"method": "r²SCAN", "program": "dft", "energy_above_hull_meV_per_atom": 0, "band_gap_eV": 0.0, "magnetic_order": "none"}, "run_times": {"this_property": ["HSE06 single point with band energies (5 atoms, 147 k-points, bands at 7 k-points): 15 s on 16 vCPUs (AMD EPYC)."]}}